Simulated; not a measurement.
{"formula": "V3Sn", "space_group": "Pm-3n", "property": "core-level shift in X-ray photoemission", "of": {"line": "Sn 3d", "reference": "white tin, in space group 141"}, "method": {"name": "r²SCAN without spin–orbit coupling, with a core electron lifted to the Fermi level on one atom in a supercell of 32 atoms, and the valence electrons relaxed (ΔSCF). Our own script subtracts the reference crystal's result", "program": "VASP 6.6.1", "known_error": "Our only tests on magnets were ten lines of Fe, Co, Ni, NiO, Co₃Sn₂S₂, CuBi₂O₄ and VN (to which r²SCAN gives moments), of which divalent Cu's lay 1.5 eV below the measured one, and the others from 0.7 below to 0.4 above, while in ionic oxides without moments most lines were about 1 eV too high."}, "notes": ["A positive shift is a higher binding energy than the reference's. The initial-state part is from the level's depth in the ground state, and the screening part is positive where the hole is screened less well than in the reference. Satellites, vibrations and surfaces are left out.", "The level's depth is from the crystal's own cell, and the screening part from two runs of the supercell with the same settings, with the hole and without. There the hole's atom is a species of its own, and the others may have softer PAW files.", "The reference was calculated at its measured structure.", "The remaining notes are on the crystal's structure and ground state.", "r²SCAN can give a metal moments that are too large, or that the real one lacks, and can choose the wrong order.", "r²SCAN's large moments on V made several metals' volumes over 5% too large in our tests."], "caution": "The crystal's structure or ground state is in some doubt; see the notes after the results.", "structure": {"cell": {"a": 5.027}, "sites": [["V", "6c", 0.25, 0, 0.5], ["Sn", "2a", 0, 0, 0]], "relaxed_in": "r²SCAN", "starting_structure": "a measured one from the Crystallography Open Database"}, "values": {"binding_energy_from_the_fermi_level_eV": 484.7, "binding_energy_shift_eV": -0.2, "initial_state_part_eV": -0.48, "screening_part_eV": 0.28, "counted_from": "the Fermi level", "reference_counted_from": "the Fermi level"}, "ground_state": {"method": "r²SCAN", "program": "our DFT code", "energy_above_hull_meV_per_atom": 0, "magnetic_order": "antiferromagnetic"}, "notes_on_the_results": {"notes": ["The spins were started in the crystal's antiferromagnetic order. The reference, white tin, is calculated with no moments allowed, so any shift includes what the moments themselves do.", "The remaining notes are on the crystal's structure and ground state.", "In its magnetic order, a distortion strains the crystal by up to 0.3% and shifts atoms by up to 0.04 Å, which is averaged out in the structure that is given.", "Spin–orbit coupling takes the ground state's density of states at the Fermi level from 0.18 to 0.30 per eV per atom."]}, "run_times": {"this_property": ["VASP, r²SCAN ground state with its core levels, 2 runs: 51 s (2 atoms, 4,320 k-points) and 73 min (8 atoms, 686 k-points, spin-polarised) on 16 vCPUs (AMD EPYC).", "VASP, r²SCAN ΔSCF core-level binding energy from a ground state and a core-hole run, 2 runs (32 atoms): 2.8 min (3×3×3 k-mesh) and 14 min (54 k-points, spin-polarised) on 16 vCPUs (AMD EPYC).", "Together these used 24 vCPU-hours.", "Its runs, timed or not, include those on its reference."]}}